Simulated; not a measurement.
{"formula": "AgAuF4", "space_group": "Fddd", "property": "Bader charges", "method": {"name": "r²SCAN, with Bader's analysis of the density", "program": "our DFT code", "known_error": "In our tests on over 100 crystals, our DFT code's and VASP's mean charges of an element differed by 0.01 e in the median, and by about 0.3 e at most, in perchlorates, where our DFT code's match a calculation with all the electrons."}, "notes": ["A Bader charge is not an oxidation state: in a salt it's usually smaller, and in an alloy it also counts how the atoms share the space.", "Our own script averages the atoms' charges, and gives any maximum of the density on a bond between two like atoms of a non-metal or metalloid to those atoms.", "The values leave out spin–orbit coupling.", "The remaining notes are on the crystal's structure and ground state.", "r²SCAN puts Cu's and Ag's filled d levels too high, so such a compound's gap is typically 1 to 2 eV too narrow, and can close."], "values": {"mean_charges_e": {"Ag": 0.86, "Au": 1.54, "F": -0.6}, "mean_basin_volumes_Å3": {"Ag": 19.6, "Au": 16.5, "F": 13.4}}, "structure": {"origin_choice": 2, "cell": {"a": 7.063, "b": 9.338, "c": 10.94}, "sites": [["Ag", "8a", 0.125, 0.125, 0.125], ["Au", "8b", 0.125, 0.125, 0.625], ["F", "32h", 0.0781, 0.3621, 0.9954]], "relaxed_in": "r²SCAN", "starting_structure": "a calculated one from the Alexandria database"}, "ground_state": {"method": "r²SCAN", "program": "our DFT code", "energy_above_hull_meV_per_atom": 41, "magnetic_order": "none"}, "notes_on_the_results": {"notes": ["The remaining notes are on the crystal's structure and ground state.", "The crystal lies 41 meV per atom above another structure of this formula, a measured one (COD 4331391) in space group I4/mcm."]}, "run_times": {"this_property": ["Our DFT code, r²SCAN single point with Bader charges (12 atoms, 245 k-points): 13 s on 4 vCPUs (AMD EPYC)."]}}